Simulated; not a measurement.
{"formula": "Rb2Hg3Se4", "space_group": "Ibam", "property": "effective masses", "method": {"name": "r²SCAN+rVV10 without spin–orbit coupling or phonons, as the bare bands' conductivity masses, averaged over each edge's carriers at 300 K", "program": "The DFT code and BoltzTraP2 26.3.1", "known_error": "In our tests against HSE06 with spin–orbit coupling, r²SCAN's mean masses were 8% off for the electrons of 12 semiconductors and 13% off for the holes of nine, which were mostly too light."}, "notes": ["A carrier's mass is the harmonic mean over directions.", "The distance to the next band is the least at one k-point, among the states within 0.1 eV of the edge.", "Spin–orbit coupling on its heavy atoms can change the masses markedly.", "Coordinates of k are in the reciprocal axes of the conventional cell.", "The remaining notes are on the crystal's structure and ground state.", "The gap in r²SCAN+rVV10 is typically 20 to 30% too narrow, by our tests."], "structure": {"cell": {"a": 6.424, "b": 11.704, "c": 14.492}, "sites": [["Rb", "8j", 0.2294, 0.3804, 0], ["Hg", "4a", 0, 0, 0.25], ["Hg", "8g", 0, 0.3391, 0.25], ["Se", "16k", 0.2236, 0.1315, 0.133]], "relaxed_in": "r²SCAN+rVV10", "starting_structure": "a calculated one from the Materials Project"}, "values": {"electron_mass_mₑ": 0.22, "electron_masses_by_direction_mₑ": {"along c": 0.16, "along a": 0.25, "along b": 0.31}, "electron_density_of_states_mass_mₑ": 0.22, "effective_density_of_conduction_states_at_300_K_per_cm3": 2.7e+18, "conduction_bottom_at": "Γ", "distance_to_the_next_conduction_band_eV": 0.75, "hole_mass_mₑ": 2.4, "hole_masses_by_direction_mₑ": {"along c": 1.5, "along a": 3.0, "along b": 4.1}, "hole_density_of_states_mass_mₑ": 5.8, "effective_density_of_valence_states_at_300_K_per_cm3": 3.5e+20, "valence_top_at": "near k = (0.33, 0.33, 0)", "distance_to_the_next_valence_band_eV": 0.0}, "ground_state": {"method": "r²SCAN+rVV10", "program": "dft", "energy_above_hull_meV_per_atom": 0, "magnetic_order": "none"}, "run_times": {"this_property": ["r²SCAN+rVV10 single point with band energies, 6 runs (18 atoms, 24 k-points): from 14 s (bands at 30 k-points) to 93 s (bands at 320 k-points) on 16 vCPUs (AMD EPYC), summing to 4.9 min.", "r²SCAN+rVV10 single point with band energies (18 atoms, 24 k-points, bands at 1 k-point): 15 s on 4 vCPUs (AMD EPYC).", "BoltzTraP2, band interpolation and Boltzmann transport (18 atoms, 7 bands, 523 irreducible k-points): 15 s on 4 vCPUs (AMD EPYC).", "Together these used 80 vCPU-minutes."]}}